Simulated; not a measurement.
{"property": "core-level binding energies and their shifts (XPS)", "surface": "Si(100)-(2×1), with one NH₂ and one H on each dimer, and every NH₂ on the same side of the row", "species": "AcOH (acetic acid), after a reaction on the surface. 1 of its O is bonded to 1 Si of the surface; 1 of its C is bonded to 1 Si of the surface. It has gone into one of the slab's bonds. Within the slab 1 Si–Si bond opened.", "structure_from": "r²SCAN+rVV10 in our DFT code relaxed it, after a search with a learned potential. That search was for the whole adsorbate and met this product on the way, so other products may lie lower, and the barrier to it wasn't calculated. In that functional it lies at -0.99 eV from the clean slab and the free adsorbate.", "series": ["Core levels of the products of the adsorption of AcOH on Si(100), changing how the surface is ended"], "slab": "The slab was cut from the bulk crystal, with 7 atomic layers and an H-capped back. The lowest 2 layers and their H are held. The top's arrangement is the lowest in DFT of several that annealing with the learned potential PET-MAD-S proposed. Here its cell has 56 Si, 32 H, 4 N, 2 C and 2 O in all, on 1.18 nm², which makes 0.85 of the added species per nm².", "definition": "A binding energy is the energy that takes one electron out of that atom's core shell, with the other electrons relaxed and the nuclei held, as in the main line of an X-ray photoelectron spectrum (XPS). It counts from the clean face's vacuum level, with the substrate's own lines held where they are on the clean face, as spectra are aligned in practice. A measured spectrum counts from the sample's Fermi level, and so lies several eV lower, so it's the distances between the lines here, the substrate's included, that compare with one. A shift is this line less the other, so that a positive one is a higher binding energy. Its initial-state part is the change in the depth of the shell's Kohn–Sham level without a hole, and its final-state part is the rest, which is negative where the hole is better screened. Satellites, multiplets and vibrations are left out.", "method": "Plane-wave PAW DFT in VASP 6.6.1, in r²SCAN, HSE06 and PBEsol, all on that one structure, with a cutoff of 450 eV, real-space projectors, Gaussian smearing of 0.05 eV, a shifted 2×2 mesh, and the Coulomb kernel cut off across the vacuum. The PAW files are Si_GW, H, N_GW, C and O. Each energy is the difference of two self-consistent total energies, with and without the hole (ΔSCF). The hole is spherical and has no spin, and the rest of the core is frozen. The runs have no spin. The electron leaves the slab. Our own classical correction turns the thin slab, with a hole in every cell, into a thick solid with one hole. It treats the hole as a charge in a layered dielectric (after Komsa and Pasquarello, Phys. Rev. Lett. 110, 095505, 2013), whose permittivity is the slab's own answer to a field in r²SCAN. With a hole the bands' fillings are held, with few or no empty bands, so VASP's warnings of too few bands and of their order are expected. The energy is minimised until a step gains under 3 meV, or for at most 16 steps (twice, if those still gain over 30), in PBEsol from the ground state's orbitals, and then in each other functional from the last one's. That aims at the state which grows out of the ground state, though where the hole pulls an empty level down, electrons can drift into it. HSE06 took one point of that mesh, plus r²SCAN's change from there to the whole mesh. Charges are Bader's, from critic2, and count the hole's own. They're only a rough guide to a shift, since a hole makes its atom's basin swell, and the border between two atoms of one element moves easily. So a species' gain of Bader electrons overstates what the hole draws from the slab, most of all where its atom is bonded to the surface. A bond here is a distance within about 0.4 Å of the sum of two covalent radii.", "scale": "The calculation gives only differences, so each functional is made to match one measured line of each element, which no shift depends on: O 1s at 539.9 eV in H2O gas (as given by Ozaki et al., 2016); C 1s at 290.84 eV in CH4 gas (as given by Wang and Chong, 2025); Si 2p3/2 at 107.1 eV in SiH4 gas (our estimate from the 107.3 eV that Ozaki et al., 2016 give for Si 2p, which we take for the doublet's centre).", "known_errors": "Our lab check was on bare and ended faces of Si, Ge, diamond and SiC, small organic molecules on Si and Ge, and bare III–V faces. r²SCAN missed 31 measured shifts between two lines of one element in one sample by 0.12 eV on average, or 25% of their mean size (HSE06 by 0.12 eV and PBEsol by 0.14 eV), and by 0.6 at most, and had the right sign in 24 of the 25 of 0.2 eV or more. It missed 6 distances between lines of unlike elements by 0.17 eV on average, or 0.06% (HSE06 by 0.16 eV and PBEsol by 0.24 eV), and by 0.3 at most. In a change of those from one species or surface to another it missed by 0.23 eV, or 25% of the changes' mean size. That met our own marks. On the molecules by which we chose the PAW files, r²SCAN's shifts differed on average from those of all-electron PySCF, whose whole core relaxes, by 0.03 eV for O (2%; 8 molecules; 0.05 eV in the final-state part alone), 0.05 eV for C (1%; 10 molecules; 0.03 eV in the final-state part alone) and 0.18 eV for Si (7%; 6 molecules; 0.11 eV in the final-state part alone). In tests on a few insulators and semiconductors, a line moved by 0.03 eV on average and 0.16 at most with the holes twice as far apart, at the same coverage (21 holes, in PBEsol); by 0.03 eV on average and 0.10 at most with a thicker slab (9 holes, in PBEsol); by 0.01 eV on average and 0.08 at most with a finer k-mesh (15 holes, in PBEsol); by 0.03 eV on average and 0.13 at most with a cutoff of 600 eV and exact projectors (9 holes, in r²SCAN). No shift of a surface species from a free molecule was checked against measurements, and such a one also has the error of the face's vacuum level. The lines are for this coverage, and include the field of the species in the other cells. In three PBEsol tests outside metals, a quarter of the coverage moved a line by 0.14 to 0.37 eV, or 14 to 27% of the species' change to the vacuum level. A line also depends on its structure: bonds 0.02 Å shorter moved one molecule's Hf 4f by 0.22 eV.", "substrate": {"about": "Its own lines are of a hole on one atom near the clean slab's middle, which is only 6 Å under its outermost atoms, moved by their initial-state shifts to the mean of that element's atoms there.", "binding_energy_eV": {"Si 2p3/2": {"r²SCAN": 103.25, "HSE06": 103.36, "PBEsol": 103.39}}, "standard_deviation_of_those_atoms'_levels_in_r²SCAN_eV": {"Si": 0.16}, "electronic_permittivity_in_the_slab's_middle_in_r²SCAN": 11.3, "change_of_the_vacuum_level_from_the_clean_face's_in_r²SCAN_eV": -0.2}, "lines": [{"line": "O 1s", "atom": "O1", "which_is": "O in C2H4O2, bonded to C, and to Si of the surface", "atoms_like_it_with_itself": 1, "bond_lengths_ang": {"C": [1.42], "surface Si": [1.66]}, "height_over_the_clean_face's_outermost_heavy_atom_ang": -0.6, "binding_energy_eV": {"r²SCAN": 535.83, "HSE06": 535.8, "PBEsol": 535.89}, "shifts": [{"from": "free AcOH's O bonded to C", "eV": {"HSE06": -2.4, "PBEsol": -2.37}, "initial-state_part_in_r²SCAN_eV": 0.3, "final-state_part_in_r²SCAN_eV": -2.66}], "in_r²SCAN": {"bader_charge_without_and_with_the_hole_e": [-1.4, -0.82], "species'_gain_of_bader_electrons_with_the_hole": 0.31, "correction_for_the_hole's_images_already_included_eV": 2.57}}, {"line": "C 1s", "atom": "C2", "which_is": "C in C2H4O2, bonded to 2 O and C, and to Si of the surface", "atoms_like_it_with_itself": 1, "bond_lengths_ang": {"O": [1.41, 1.42], "C": [1.52], "surface Si": [1.95]}, "height_over_the_clean_face's_outermost_heavy_atom_ang": -0.2, "binding_energy_eV": {"r²SCAN": 291.35, "HSE06": 291.46, "PBEsol": 291.37}, "shifts": [{"from": "free AcOH's C bonded to 2 O and C", "eV": {"r²SCAN": -3.91, "HSE06": -4.02, "PBEsol": -3.8}, "initial-state_part_in_r²SCAN_eV": -0.8, "final-state_part_in_r²SCAN_eV": -3.11}], "in_r²SCAN": {"bader_charge_without_and_with_the_hole_e": [0.46, -0.27], "species'_gain_of_bader_electrons_with_the_hole": 0.38, "correction_for_the_hole's_images_already_included_eV": 2.64}}, {"line": "O 1s", "atom": "O3", "which_is": "O in C2H4O2, bonded to H and C", "atoms_like_it_with_itself": 1, "bond_lengths_ang": {"H": [0.97], "C": [1.41]}, "height_over_the_clean_face's_outermost_heavy_atom_ang": 0.0, "binding_energy_eV": {"r²SCAN": 536.87, "HSE06": 536.86, "PBEsol": 536.87}, "shifts": [{"from": "free AcOH's O bonded to H and C", "eV": {"r²SCAN": -3.26, "HSE06": -3.29, "PBEsol": -3.27}, "initial-state_part_in_r²SCAN_eV": -0.96, "final-state_part_in_r²SCAN_eV": -2.3}], "in_r²SCAN": {"bader_charge_without_and_with_the_hole_e": [-1.19, -0.8], "species'_gain_of_bader_electrons_with_the_hole": 0.25, "correction_for_the_hole's_images_already_included_eV": 2.67}}, {"line": "C 1s", "atom": "C4", "which_is": "C in C2H4O2, bonded to 3 H and C", "atoms_like_it_with_itself": 1, "bond_lengths_ang": {"H": [1.09, 1.09, 1.1], "C": [1.52]}, "height_over_the_clean_face's_outermost_heavy_atom_ang": 1.1, "binding_energy_eV": {"r²SCAN": 289.31, "HSE06": 289.33, "PBEsol": 289.29}, "shifts": [{"from": "free AcOH's C bonded to 3 H and C", "eV": {"r²SCAN": -2.27, "HSE06": -2.28, "PBEsol": -2.27}, "initial-state_part_in_r²SCAN_eV": -0.39, "final-state_part_in_r²SCAN_eV": -1.88}], "in_r²SCAN": {"bader_charge_without_and_with_the_hole_e": [0.12, -1.06], "species'_gain_of_bader_electrons_with_the_hole": 0.22, "correction_for_the_hole's_images_already_included_eV": 2.93}}, {"line": "Si 2p3/2", "atom": "Si5", "which_is": "surface Si bonded to H and 2 Si, and to C of the species", "atoms_like_it_with_itself": 1, "bond_lengths_ang": {"H": [1.5], "Si": [2.34, 2.35], "species C": [1.95]}, "height_over_the_clean_face's_outermost_heavy_atom_ang": -1.6, "binding_energy_eV": {"r²SCAN": 103.79, "HSE06": 103.88, "PBEsol": 103.84}, "shifts": [{"from": "the substrate's own line", "eV": {"r²SCAN": 0.54, "HSE06": 0.52, "PBEsol": 0.45}, "initial-state_part_in_r²SCAN_eV": 0.09, "final-state_part_in_r²SCAN_eV": 0.45}], "in_r²SCAN": {"bader_charge_without_and_with_the_hole_e": [1.18, -0.04], "correction_for_the_hole's_images_already_included_eV": 2.43}}, {"line": "Si 2p3/2", "atom": "Si6", "which_is": "surface Si bonded to N and 2 Si, and to O of the species", "atoms_like_it_with_itself": 1, "bond_lengths_ang": {"N": [1.73], "Si": [2.34, 2.37], "species O": [1.66]}, "height_over_the_clean_face's_outermost_heavy_atom_ang": -1.5, "binding_energy_eV": {"r²SCAN": 104.66, "HSE06": 104.74, "PBEsol": 104.64}, "shifts": [{"from": "the substrate's own line", "eV": {"r²SCAN": 1.41, "HSE06": 1.39, "PBEsol": 1.25}, "initial-state_part_in_r²SCAN_eV": 0.72, "final-state_part_in_r²SCAN_eV": 0.69}], "in_r²SCAN": {"bader_charge_without_and_with_the_hole_e": [1.65, 0.8], "correction_for_the_hole's_images_already_included_eV": 2.42}}], "agreement_of_the_functionals": {"shifts_whose_sign_they_agree_on": 6, "shifts_whose_sign_they_disagree_on": 0, "their_mean_span": "0.09 eV, or 4% of the shifts' mean size"}, "clean_face's_top_atoms'_binding_energies_in_r²SCAN_eV": ["Si bonded to N and 3 Si, 1.7 Å deep: 103.94", "Si bonded to H and 3 Si, 1.7 Å deep: 103.53", "Si bonded to 4 Si, 2.9 Å deep: 103.11"], "structure": {"about": "In Å, with z along the outward normal. The atoms with lines are numbered, and the rest of the species and the slab's nearest atoms follow.", "cell_ang": [[10.872, 0.0, 0.0], [0.0, 10.872, 0.0], [0.0, 0.0, 23.0]], "atoms": ["O1 0.00 0.00 0.00", "C2 1.31 -0.31 0.44", "O3 2.08 0.86 0.59", "C4 1.17 -1.05 1.75", "Si5 2.21 -1.35 -0.94", "Si6 -0.58 1.26 -0.92", "H 2.15 -1.31 2.15", "H 0.60 -1.97 1.62", "H 0.65 -0.41 2.47", "H 1.67 1.47 1.22", "H 3.15 -2.28 -0.24", "N -1.27 2.37 0.21", "Si -1.97 -0.03 -2.29", "Si 3.50 0.07 -2.28", "Si 0.73 -2.65 -2.24", "Si 0.85 2.63 -2.22", "H -1.45 3.31 -0.10", "H -2.05 2.06 0.78", "N 2.18 3.91 0.65", "H -0.76 -3.92 0.36", "H 4.83 1.52 0.33", "H 1.24 4.26 0.80", "Si 4.38 1.88 -1.05", "H -2.57 -1.20 1.23", "Si 2.64 3.56 -0.99", "H 2.84 4.48 1.17", "H 4.10 -3.75 0.81", "Si -1.10 -3.54 -1.05", "Si -2.84 -1.85 -1.03"]}, "run_times": ["the ground state of a slab in VASP, in PBEsol and then r²SCAN, with its answer to a field (96 atoms): 506 s on 16 vCPUs (AMD EPYC).", "the ground state of a slab in VASP, in PBEsol and then r²SCAN and then HSE06 (96 atoms): 434 s on 16 vCPUs (AMD EPYC).", "a core hole of a slab in VASP, in PBEsol and then r²SCAN, 6 runs (96 atoms): 174 to 425 s each on 16 vCPUs (AMD EPYC).", "a core hole of a slab in VASP, in PBEsol and then r²SCAN and then HSE06, 6 runs (96 atoms): 269 to 436 s each on 16 vCPUs (AMD EPYC, Intel Xeon)."]}